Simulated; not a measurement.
{"formula": "Au2GeS3", "space_group": "Cmc2_1", "property": "Raman spectrum", "method": {"name": "harmonic modes at Γ, from force constants by displacements in r²SCAN+rVV10, and Born charges and Raman tensors by perturbation theory in r²SCAN, with Placzek's formula for a powder's areas at 532 nm and 300 K, off resonance", "program": "The DFT code, with our own scripts for the modes, their symmetries and their areas", "known_error": "In our tests on 40 insulators, half of 110 measured Raman lines were met within 1.4%, and nine in ten within 7%; the line of largest area was the one that is measured strongest in 8 of 10 crystals (whose spectra we took from memory), and no efficiency was set against a measured one."}, "notes": ["Strongest means of largest area. Widths aren't calculated, and a narrow line may stand taller.", "Only a few kinds of bond are examined in naming a mode's motion, so it may also stretch others.", "Stability away from Γ wasn't calculated.", "The values leave out spin–orbit coupling."], "caution": "Some of these results are doubtful; see the notes after them.", "structure": {"cell": {"a": 11.521, "b": 7.906, "c": 6.072}, "sites": [["Au", "8b", 0.138, 0.0065, 0], ["Ge", "4a", 0, 0.3608, 0.334], ["S", "4a", 0, 0.376, 0.707], ["S", "8b", 0.1629, 0.2192, 0.2584]], "relaxed_in": "r²SCAN+rVV10", "starting_structure": "a calculated one from the Alexandria database"}, "values": {"lines_allowed_by_symmetry": 33, "strongest_line_cm-1": 300, "strongest_line_percent_of_area": 22, "strongest_line_efficiency_1e-9_per_cm_per_sr": 1700, "total_efficiency_1e-9_per_cm_per_sr": 7800, "lines": [{"frequency_cm-1": 36, "symmetry": "B1", "area_percent_of_strongest": null, "kinetic_energy_and_motion": "Au 95%"}, {"frequency_cm-1": 47, "symmetry": "A2", "area_percent_of_strongest": null, "kinetic_energy_and_motion": "Au 99%"}, {"frequency_cm-1": 51, "symmetry": "A2", "area_percent_of_strongest": 33, "kinetic_energy_and_motion": "Au 95%"}, {"frequency_cm-1": 54, "symmetry": "A1", "area_percent_of_strongest": 2, "kinetic_energy_and_motion": "Au 82%"}, {"frequency_cm-1": 55, "symmetry": "B2", "area_percent_of_strongest": 4, "kinetic_energy_and_motion": "Au 99%"}, {"frequency_cm-1": 59, "symmetry": "A1", "area_percent_of_strongest": 3, "kinetic_energy_and_motion": "Au 89%"}, {"frequency_cm-1": 68, "symmetry": "A2", "area_percent_of_strongest": 16, "kinetic_energy_and_motion": "Au 75%, S 25%"}, {"frequency_cm-1": 69, "symmetry": "B2", "area_percent_of_strongest": "<1", "kinetic_energy_and_motion": "Au 86%"}, {"frequency_cm-1": 71, "symmetry": "B1", "area_percent_of_strongest": "<1", "kinetic_energy_and_motion": "Au 47%, S 43%"}, {"frequency_cm-1": 78, "symmetry": "B1", "area_percent_of_strongest": 4, "kinetic_energy_and_motion": "Au 63%, S 29%"}, {"frequency_cm-1": 85, "symmetry": "A2", "area_percent_of_strongest": "<1", "kinetic_energy_and_motion": "Ge 49%, S 46%"}, {"frequency_cm-1": 91, "symmetry": "A2", "area_percent_of_strongest": 56, "kinetic_energy_and_motion": "S 89%"}, {"frequency_cm-1": 99, "symmetry": "A1", "area_percent_of_strongest": 19, "kinetic_energy_and_motion": "Ge 40%, Au 37%, S 23%"}, {"frequency_cm-1": 110, "symmetry": "B1", "area_percent_of_strongest": "<1", "kinetic_energy_and_motion": "S 61%, Ge 33%"}, {"frequency_cm-1": 126, "symmetry": "B2", "area_percent_of_strongest": "<1", "kinetic_energy_and_motion": "Ge 46%, S 31%, Au 23%"}, {"frequency_cm-1": 158, "symmetry": "A1", "area_percent_of_strongest": 46, "kinetic_energy_and_motion": "Ge 69%, S 30%"}, {"frequency_cm-1": 173, "symmetry": "B2", "area_percent_of_strongest": 4, "kinetic_energy_and_motion": "Ge 77%, S 23%"}, {"frequency_cm-1": 278, "symmetry": "A2", "area_percent_of_strongest": "<1", "kinetic_energy_and_motion": "S 95%; stretches Au–S"}, {"frequency_cm-1": 290, "symmetry": "B2", "area_percent_of_strongest": "<1", "kinetic_energy_and_motion": "S 98%"}, {"frequency_cm-1": 298, "symmetry": "A1", "area_percent_of_strongest": 46, "kinetic_energy_and_motion": "S 79%, Au 18%; stretches Au–S"}, {"frequency_cm-1": 300, "symmetry": "A1", "area_percent_of_strongest": 100, "kinetic_energy_and_motion": "S 83%, Ge 15%"}, {"frequency_cm-1": 303, "symmetry": "B1", "area_percent_of_strongest": 21, "kinetic_energy_and_motion": "S 82%; stretches Au–S"}, {"frequency_cm-1": 307, "symmetry": "B1", "area_percent_of_strongest": 7, "kinetic_energy_and_motion": "S 91%; stretches Au–S"}, {"frequency_cm-1": 311, "symmetry": "A2", "area_percent_of_strongest": 16, "kinetic_energy_and_motion": "S 71%, Au 21%; stretches Au–S"}, {"frequency_cm-1": 314, "symmetry": "B2", "area_percent_of_strongest": 1, "kinetic_energy_and_motion": "S 83%, Au 15%; stretches Au–S"}, {"frequency_cm-1": 321, "symmetry": "A1", "area_percent_of_strongest": 16, "kinetic_energy_and_motion": "S 93%; stretches Au–S"}, {"frequency_cm-1": 359, "symmetry": "B2", "area_percent_of_strongest": 5, "kinetic_energy_and_motion": "S 79%, Ge 19%; stretches Ge–S"}, {"frequency_cm-1": 369, "symmetry": "B2", "area_percent_of_strongest": 3, "kinetic_energy_and_motion": "S 87%; stretches Ge–S and Au–S"}, {"frequency_cm-1": 374, "symmetry": "A1", "area_percent_of_strongest": 42, "kinetic_energy_and_motion": "S 86%; stretches Ge–S"}, {"frequency_cm-1": 387, "symmetry": "A2", "area_percent_of_strongest": "<1", "kinetic_energy_and_motion": "S 69%, Ge 30%; stretches Ge–S"}, {"frequency_cm-1": 389, "symmetry": "B2", "area_percent_of_strongest": 4, "kinetic_energy_and_motion": "S 73%, Ge 26%; stretches Ge–S"}, {"frequency_cm-1": 409, "symmetry": "A1", "area_percent_of_strongest": 6, "kinetic_energy_and_motion": "S 78%, Ge 22%; stretches Ge–S"}, {"frequency_cm-1": 417, "symmetry": "B1", "area_percent_of_strongest": "<1", "kinetic_energy_and_motion": "S 73%, Ge 27%; stretches Ge–S"}], "optical_modes_by_where_symmetry_allows_them": {"Raman": "8A2", "Raman and infrared": "9A1 + 7B1 + 9B2"}, "mean_electronic_permittivity": 6.79}, "ground_state": {"method": "r²SCAN+rVV10", "program": "dft", "energy_above_hull_meV_per_atom": 49, "magnetic_order": "none"}, "notes_on_the_results": {"notes": ["Its lines under 50 cm⁻¹ aren't counted among the strongest, in the shares or in the efficiencies. They lie close to the laser's own line, and their areas go nearly as the inverse square of an unsure frequency. As calculated, and in percent of the strongest line above 50 cm⁻¹, those areas are 39 at 36 and under 1 at 47 cm⁻¹.", "In the vibration at 300 cm⁻¹, with the largest move of an atom taken as 0.1 Å, the first-order changes of length include +0.03 to +0.11 Å for Ge–S (2.22 to 2.27 Å long, and changing most at 2.27) and 0.00 to +0.04 Å for Au–S (2.32 to 2.33 Å long).", "For the three strongest lines above 50 cm⁻¹, the sites with at least 15% of the kinetic energy are: S1 (43%), S2 (40%) and Ge (15%) in the A1 line at 300 cm⁻¹; S1 (79%) in the A2 line at 91 cm⁻¹; S2 (73%) and Au (18%) in the A1 line at 298 cm⁻¹. An element's sites are numbered in the structure's order.", "With a least direct gap of only 1.44 eV in r²SCAN+rVV10, the Raman strengths are rough, and in our test a gap of 1.2 eV gave ZnO the wrong strongest line. They grow fast as a gap narrows, so any error in the gap shows in them, and a laser of 2.33 eV that is near the real gap, or above it, gives other strengths, by resonance.", "Polar modes are given at their transverse frequencies, with only the Raman area that is scattered within about 15 cm⁻¹ of those. Their longitudinal and oblique waves scatter at other frequencies, up to 423 cm⁻¹, and are left out of the lines, the total and the shares.", "The remaining notes are on the crystal's structure and ground state.", "Learned potentials relaxed some other structures of this formula and put them higher, and DFT didn't calculate them, so one may still be lower.", "At its size, the gap in r²SCAN+rVV10 is typically 20 to 40% too narrow, by our tests, and can be under half the real one."]}, "run_times": {"this_property": ["r²SCAN+rVV10 finite-difference Γ-point phonons with their ground state (12 atoms, 105 k-points): 84 s on 16 vCPUs (AMD EPYC).", "r²SCAN DFPT permittivity and Born charges with their ground state (12 atoms, 105 k-points, further k-points of its own for the field's response): 47 s on 16 vCPUs (AMD EPYC).", "r²SCAN DFPT Raman tensors and χ⁽²⁾ with their ground state (12 atoms, 4×4×4 k-mesh, 6×6×6 k-mesh for the density and further k-points of its own for the field's response): 3.9 min on 16 vCPUs (AMD EPYC).", "Together these used 97 vCPU-minutes."]}}